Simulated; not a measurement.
{"formula": "BiSb3Te3S3", "space_group": "Cm", "property": "orbital make-up of the electronic states", "method": {"name": "r²SCAN+rVV10, with Löwdin's projections of the states", "program": "our DFT code", "known_error": "In our tests on 61 crystals, our DFT code and VASP agreed within 0.05 eV on a centre and 1 point on a share nine times in ten, but another choice of orbitals often changes a share by 10 to 60% of itself, and typically moves a centre by 0.1 eV, or by 0.3 for an early metal's d and 0.7 for a metal's p."}, "notes": ["Our DFT code projects the states on free atoms' orbitals, made orthogonal by Löwdin's method, and our own script averages over energy, so counts and shares are approximate.", "A shell's centre is the mean energy of the middle 80% of its filled states, over all its element's atoms, and its marks are the means around their 10% and 90% points. Its count includes its share of the bonds, so a formally empty shell has one too.", "Energies are from the valence-band top, and states are counted down to −17 eV. A shell may have gaps between its marks, so its centre is a mean and needn't be a level. Weight in a distant band can pull a mark far out, and the centre too.", "The shares of the highest filled and the lowest empty state are means over any states that are degenerate with them. Those within 0.3 eV can differ, since a flatter band nearby can outweigh that state.", "The rest of the states lies in shells that aren't named, such as most elements' outer s, or in no orbital, as between the atoms.", "These states are calculated without spin–orbit coupling, which would split Bi 6p, Sb 5p and Te 5p, and could mix or swap the make-up of the band edges.", "The remaining notes are on the crystal's structure and ground state.", "The ground state's two gaps alone don't show whether spin–orbit coupling has inverted the bands.", "Without spin–orbit coupling, the gap in r²SCAN+rVV10 of a compound of Pb, Bi or Po can be far wider than the real one, as it is in PbTe and Bi₂Te₃.", "With spin–orbit coupling a gap in r²SCAN+rVV10 is usually too narrow, unless the bands are inverted, so it needn't be nearer the real one than the gap without."], "caution": "The crystal's structure or ground state is in some doubt; see the notes after the results.", "structure": {"cell": {"a": 20.288, "b": 4.116, "c": 7.189, "beta": 97.54}, "sites": [["Bi", "2a", 0, 0, 0], ["Sb", "2a", 0.1739, 0, 0.3884], ["Sb", "2a", 0.4909, 0, 0.5049], ["Sb", "2a", 0.6637, 0, 0.9106], ["Te", "2a", 0.4063, 0, 0.7968], ["Te", "2a", 0.757, 0, 0.5866], ["Te", "2a", 0.9064, 0, 0.3058], ["S", "2a", 0.0842, 0, 0.715], ["S", "2a", 0.2341, 0, 0.0977], ["S", "2a", 0.5848, 0, 0.1845]], "relaxed_in": "r²SCAN+rVV10", "starting_structure": "a calculated one, made by putting other elements into a structure from the Materials Project or the Crystallography Open Database and relaxing it with the learned potential PET-OMat"}, "values": {"filled_shells": {"Bi 6s": {"electrons_per_atom": 2.0, "centre_eV": -10.79, "lower_mark_eV": -13.9, "upper_mark_eV": -3.8}, "Bi 6p": {"electrons_per_atom": 2.5, "centre_eV": null, "lower_mark_eV": null, "upper_mark_eV": -1.8}, "Sb 5s": {"electrons_per_atom": 1.9, "centre_eV": -8.83, "lower_mark_eV": -12.9, "upper_mark_eV": -1.7}, "Sb 5p": {"electrons_per_atom": 2.5, "centre_eV": null, "lower_mark_eV": null, "upper_mark_eV": -2.0}, "Te 5s": {"electrons_per_atom": 1.9, "centre_eV": -11.17, "lower_mark_eV": -12.6, "upper_mark_eV": -7.1}, "Te 5p": {"electrons_per_atom": 4.2, "centre_eV": -2.68, "lower_mark_eV": -5.7, "upper_mark_eV": -0.9}, "S 3p": {"electrons_per_atom": 4.6, "centre_eV": -3.28, "lower_mark_eV": -6.4, "upper_mark_eV": -1.1}}, "shares_within_0.3_eV_of_the_valence_band_top_percent": {"Te 5p": 50, "S 3p": 19, "Sb 5s": 12, "Sb 5p": 7, "Bi 6s": 4, "Bi 6p": 3, "Te 5s": 1, "the rest": 3}, "shares_within_0.3_eV_of_the_conduction_band_bottom_percent": {"Sb 5p": 51, "Te 5p": 20, "S 3p": 6, "Sb 5s": 5, "Te 5s": 3, "Bi 6p": 2, "the rest": 13}, "shares_of_the_highest_filled_state_percent": {"Te 5p": 57, "S 3p": 19, "Sb 5s": 14, "Bi 6s": 5, "Sb 5p": 2, "Bi 6p": 1, "the rest": 4}, "shares_of_the_lowest_empty_state_percent": {"Sb 5p": 54, "Te 5p": 15, "Sb 5s": 6, "Te 5s": 5, "S 3p": 3, "Bi 6p": 2, "the rest": 14}}, "ground_state": {"method": "r²SCAN+rVV10", "program": "our DFT code", "energy_above_hull_meV_per_atom": 31, "magnetic_order": "none"}, "notes_on_the_results": {"notes": ["Part of Bi 6p lies far down, among the s bands, which pull its lower mark down to −11.2 eV, and can pull its centre too, which comes out at −4.40 eV, so neither is given as a value.", "Part of Sb 5p lies far down, among the s bands, which pull its lower mark down to −10.9 eV, and can pull its centre too, which comes out at −4.40 eV, so neither is given as a value.", "The remaining notes are on the crystal's structure and ground state.", "The crystal's relaxation moved far from the starting structure."]}, "run_times": {"this_property": ["Our DFT code, r²SCAN+rVV10 single point with density of states (10 atoms, 196 k-points, 1,568-point k-mesh for the density of states): 2.0 min on 16 vCPUs (AMD EPYC)."]}}